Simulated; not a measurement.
{"formula": "Ca5NbN5", "space_group": "Cm", "property": "spin–orbit splittings at the band edges", "method": {"name": "r²SCAN with spin–orbit coupling", "program": "dft", "known_error": "In our tests on 11 semiconductors with no atom heavier than tellurium, r²SCAN's split-off energies were typically 5% under the measured ones (in Carrier and Wei, arXiv:cond-mat/0403409), while its gaps are usually too narrow, and its spin splittings have had only one test against measurement (Sakano et al., arXiv:1205.3005)."}, "notes": ["The bands, and so the gap, were made self-consistent with spin–orbit coupling, with no atom moved.", "Coordinates of k are in the reciprocal axes of the conventional cell."], "structure": {"cell": {"a": 11.963, "b": 6.936, "c": 8.788, "beta": 100.24}, "sites": [["Ca", "2a", 0, 0, 0], ["Ca", "2a", 0.0966, 0, 0.6746], ["Ca", "2a", 0.3665, 0, 0.3343], ["Ca", "2a", 0.5064, 0, 0.0434], ["Ca", "4b", 0.1226, 0.2413, 0.3493], ["Ca", "4b", 0.2376, 0.2552, 0.0173], ["Ca", "4b", 0.3622, 0.261, 0.6572], ["Nb", "2a", 0.6081, 0, 0.7299], ["Nb", "2a", 0.871, 0, 0.2797], ["N", "2a", 0.1835, 0, 0.1551], ["N", "2a", 0.2468, 0, 0.541], ["N", "2a", 0.5573, 0, 0.5103], ["N", "2a", 0.7035, 0, 0.2029], ["N", "2a", 0.7745, 0, 0.8067], ["N", "2a", 0.9256, 0, 0.4987], ["N", "4b", 0.0487, 0.2764, 0.833], ["N", "4b", 0.4276, 0.2741, 0.1816]], "relaxed_in": "r²SCAN", "starting_structure": "a calculated one from the Materials Project"}, "values": {"r²SCAN_gap_without_the_coupling_eV": 1.01, "r²SCAN_gap_with_the_coupling_eV": 1.01, "valence_top_at": "zone-boundary point k = (0, 0, 0.5)", "conduction_bottom_at": "Γ", "valence_spin_splitting_meV": 0, "valence_spin_splitting_coefficient_α_eV_Å": "under 0.05", "conduction_spin_splitting_meV": 0, "conduction_spin_splitting_coefficient_α_eV_Å": "under 0.05"}, "ground_state": {"method": "r²SCAN", "program": "dft", "energy_above_hull_meV_per_atom": 18, "magnetic_order": "none"}, "notes_on_the_results": {"notes": ["Without the coupling, neither edge is a threefold level that lies clear of the other bands, so no split-off energy is given.", "Spins at the valence edge: the band's two branches lie within 1 meV of each other. Near the zone-boundary point k = (0, 0, 0.5) they have no splitting that is linear in k, or one with a coefficient under 0.05 eV Å. The fit gives about 0.010, which is too small to be resolved here.", "Spins at the conduction edge: the band's two branches lie within 1 meV of each other. Near Γ they have no splitting that is linear in k, or one with a coefficient under 0.05 eV Å. The fit gives about 0.005, which is too small to be resolved here.", "The remaining notes are on the crystal's structure and ground state.", "The crystal lies 18 meV per atom above another structure of this formula, one built by analogy with a form of Sr₅NbN₅, in space group Pbcm.", "At its size, the gap in r²SCAN is typically 20 to 40% too narrow, by our tests, and can be under half the real one."]}, "run_times": {"this_property": ["r²SCAN+SOC single point with band energies (22 atoms, 30 k-points, with a search for the band edges over many further k-points): 1.8 min on 16 vCPUs (AMD EPYC)."]}}